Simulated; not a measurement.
{"formula": "MgBi2", "space_group": "I4/mmm", "property": "one free layer's structure and bands, and the energy to peel it off the crystal", "method": {"name": "r²SCAN+rVV10", "program": "dft", "known_error": "In our tests its exfoliation energies lay within the wide scatter of measurements for three crystals and 35% under the one measurement for a fourth, and of gapless layers only graphene has been compared, whose work function it put 0.3 eV too low."}, "notes": ["Energies are for each Å² that the layer has in the crystal.", "The layer's values leave out spin–orbit coupling.", "The layer was relaxed with about 14 Å of vacuum between its images, keeping its symmetry, and wasn't tested for distortions or unstable vibrations. Its cell is converged to about 0.3% by its stress, with any steps made between relaxations in fixed cells.", "The space group and the ground state are the bulk crystal's, as are the sizes of the errors in the later notes, though their warnings about the method hold for the layer too."], "caution": "Some of these results are doubtful; see the notes after them.", "values": {"exfoliation_energy_meV_per_Å2": 33.6, "exfoliation_energy_meV_per_atom": 160, "layer_band_gap_eV": 0.0, "layer_states_at_fermi_level_per_eV_per_atom": 0.45, "layer_work_function_eV": 3.66, "layer_magnetic_order": "none", "layer_thickness_between_outermost_nuclei_Å": 3.01, "layer_strain_when_freed_percent": 1.8, "layer_spacing_in_the_crystal_Å": 6.0, "shortest_contact_between_layers_Å": 3.87}, "structure": {"free_layer": {"layer_group_in_its_standard_setting": "p4/mmm", "cell": {"a": 3.85, "b": 3.85, "gamma": 90.0}, "columns": ["element", "x", "y", "height_Å"], "atoms": [["Mg", 0.0, 0.0, 0.0], ["Bi", 0.5, 0.5, -1.506], ["Bi", 0.5, 0.5, 1.506]], "relaxed_in": "r²SCAN+rVV10"}, "bulk_crystal": {"cell": {"a": 3.782, "c": 11.992}, "sites": [["Mg", "2a", 0, 0, 0], ["Bi", "4e", 0, 0, 0.3666]], "relaxed_in": "r²SCAN+rVV10", "starting_structure": "a calculated one from the Alexandria database"}}, "ground_state": {"method": "r²SCAN+rVV10", "program": "dft", "energy_above_hull_meV_per_atom": 142, "magnetic_order": "none"}, "notes_on_the_results": {"notes": ["The shortest contact between the crystal's layers is Bi–Bi, which may be partly a chemical bond, unlike those in the van der Waals crystals of our tests.", "The remaining notes are on the crystal's structure and ground state.", "Another structure of this formula, one from the Materials Project in space group C2/m, lies 31 meV per atom below the crystal."]}, "run_times": {"this_property": ["r²SCAN+rVV10 single point, 3 runs (3 atoms): from 11 s (225 k-points, cell with vacuum) to 71 s (2,475 k-points) on 4 vCPUs, summing to 1.8 min.", "r²SCAN+rVV10 single point (3 atoms, 2,475 k-points): 16 s on 16 vCPUs (AMD EPYC).", "r²SCAN+rVV10 relaxation in a fixed cell, 3 runs (3 atoms, 225 k-points, cell with vacuum): from 16 s (5 steps) to 32 s (4 steps) on 4 vCPUs, summing to 66 s.", "r²SCAN+rVV10 single point with band energies (3 atoms, 225 k-points, bands at 111 k-points, cell with vacuum): 44 s on 4 vCPUs (Intel Xeon).", "Together these used 19 vCPU-minutes."]}}